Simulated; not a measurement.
{"formula": "La2BiF11", "space_group": "Ibam", "property": "electric field gradients and quadrupole couplings", "method": {"name": "r²SCAN", "program": "dft", "known_error": "In our tests on 74 crystals, 83 quadrupole couplings of various elements lay typically 10% from the measured ones, and within 25% four times in five, though small ones can be far off."}, "notes": ["The gradients are for atoms at rest. Vzz is the tensor's principal value of largest size. A coupling is the size of eQVzz/h, for the isotope's tabulated quadrupole moment Q (Stone, IAEA, INDC(NDS)-0833, 2021, and for Bi arXiv:2503.19488). A site's number counts its element's sites in the structure's order. The gradients are calculated with harder PAW data than usual, which can change the gradients at elements other than Bi by about a tenth.", "Spin–orbit coupling is left out, which can move the gradients at and beside Bi. In our tests it moved some heavy elements' by next to nothing, and Bi's in Bi₂Se₃ by over half.", "The remaining notes are on the crystal's structure and ground state.", "The gap of a halide in r²SCAN is typically 25 to 35% too narrow, by our tests."], "caution": "Some of these results are doubtful; see the notes after them.", "structure": {"cell": {"a": 8.489, "b": 10.727, "c": 10.908}, "sites": [["La", "8j", 0.1418, 0.3175, 0], ["Bi", "4a", 0, 0, 0.25], ["F", "4d", 0.5, 0, 0], ["F", "8j", 0.1257, 0.7168, 0], ["F", "16k", 0.0857, 0.1558, 0.1514], ["F", "16k", 0.1909, 0.062, 0.3566]], "relaxed_in": "r²SCAN", "starting_structure": "a calculated one from the Alexandria database"}, "values": {"sites": {"La": {"Vzz_1e21_V_per_m2": 27.5, "asymmetry": 0.88, "isotope": "139La", "quadrupole_coupling_size_MHz": 137, "highest_NQR_line_MHz": 27.0}, "Bi": {"Vzz_1e21_V_per_m2": 14.0, "asymmetry": 0.11, "Vzz_axis": "along c", "isotope": "209Bi", "quadrupole_coupling_size_MHz": 143, "highest_NQR_line_MHz": 23.8}, "F1": {"Vzz_1e21_V_per_m2": -4.69, "asymmetry": 0.62}, "F2": {"Vzz_1e21_V_per_m2": 3.35, "asymmetry": 0.77}, "F3": {"Vzz_1e21_V_per_m2": 16.3, "asymmetry": 0.16}, "F4": {"Vzz_1e21_V_per_m2": 16.8, "asymmetry": 0.13}}}, "ground_state": {"method": "r²SCAN", "program": "dft", "energy_above_hull_meV_per_atom": 93, "magnetic_order": "none"}, "notes_on_the_results": {"notes": ["By Löwdin's projections, Bi's p orbital along the axis of Vzz holds 0.45 electrons, and the two across it 0.47 each on average. These counts move charge from anions to cations, so they compare only between sites with like neighbours, and to about 0.03 electron. In our tests an imbalance of under 0.2 electron followed the gradient poorly.", "Where the asymmetry is near 1, Vzz's sign and axis say little."]}, "run_times": {"this_property": ["r²SCAN single point with electric field gradients (28 atoms, 96 k-points, 800 eV cutoff): 30 s on 16 vCPUs (AMD EPYC).", "r²SCAN single point (28 atoms, 96 k-points): 22 s on 16 vCPUs (AMD EPYC).", "Together these used 14 vCPU-minutes."]}}